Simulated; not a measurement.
{"material": "amorphous Si₉₃Sr₇ oxynitride with 67% N", "nominal_atomic_percent": {"N": 39.6, "O": 19.51, "Si": 38.03, "Sr": 2.86}, "how_its_cells_were_made": "The learned potential PET-MAD-S 1.6 cooled 6 melts of about 100 atoms (starting temperature 3700 to 4400 K) at 82 to 97 K/ps, with its pressure corrected to DFT's, to 45% of their starting temperature, and then to 300 K in a few ps. VASP, in r²SCAN+rVV10 without spin, then relaxed each glass's atoms and volume at 0 K. Springs kept the hot anions from pairing. So fast a quench leaves more disorder than a real glass has, and the composition may really crystallise or unmix.", "cell": "Number 3 of 6. One cell's values scatter about the glass's.", "atoms_in_the_cell": {"N": 40, "O": 19, "Si": 38, "Sr": 3}, "structure": {"method": "A learned potential's quench, last relaxed in r²SCAN+rVV10 by our DFT code.", "cubic_cell_side_angstrom": 10.415, "positions_angstrom": {"N": [[1.15, 10.12, 9.84], [2.84, 6.47, 6.82], [3.18, 6.19, 1.89], [6.17, 3.26, 7.11], [4.35, 8.43, 5.81], [6.52, 8.45, 4.38], [2.69, 8.72, 0.92], [4.88, 10.22, 1.47], [1.97, 0.81, 5.04], [8.83, 9.83, 5.16], [0.1, 0.53, 7.11], [5.47, 4.64, 0.79], [9.22, 4.76, 4.13], [4.56, 0.4, 4.15], [7.24, 0.83, 0.35], [3.27, 2.82, 3.44], [7.78, 6.25, 0.61], [9.73, 1.67, 9.89], [0.91, 8.81, 5.98], [4.41, 8.01, 8.48], [2.83, 10.11, 7.54], [8.29, 7.1, 5.31], [7.95, 3.78, 9.57], [3.78, 0.79, 9.9], [6.03, 3.81, 3.84], [3.85, 2.83, 5.83], [5.31, 2.16, 1.71], [8.68, 2.31, 4.6], [3.87, 5.49, 4.5], [9.68, 5.84, 9.03], [10.32, 5.21, 1.34], [1.91, 1.06, 1.52], [1.5, 7.47, 8.86], [9.71, 10.37, 1.69], [10.24, 7.83, 0.52], [7.15, 0.56, 3.14], [0.2, 6.2, 6.45], [5.8, 6.03, 6.14], [6.31, 5.77, 8.68], [7.74, 8.8, 1.7]], "O": [[7.86, 1.37, 8.08], [6.74, 8.22, 7.23], [3.46, 5.63, 9.56], [5.9, 2.18, 9.42], [10.04, 3.26, 7.75], [3.99, 8.36, 3.24], [8.29, 4.96, 6.89], [9.61, 8.11, 3.25], [0.61, 2.97, 2.58], [5.35, 0.26, 7.59], [1.34, 4.95, 3.71], [6.8, 8.35, 9.69], [1.94, 7.22, 4.29], [9.47, 8.36, 7.77], [1.69, 1.95, 8.54], [7.74, 3.55, 2.15], [5.35, 7.42, 1.16], [6.7, 0.95, 5.75], [2.79, 3.71, 0.91]], "Si": [[5.45, 1.16, 0.25], [3.74, 5.04, 0.71], [9.77, 9.47, 6.57], [9.42, 8.66, 1.7], [3.9, 7.77, 1.73], [4.37, 9.38, 7.34], [1.5, 7.19, 5.88], [4.21, 6.57, 5.79], [9.05, 4.4, 8.41], [3.07, 6.89, 8.49], [0.02, 4.55, 2.79], [7.92, 0.13, 1.68], [6.07, 7.51, 8.54], [5.47, 0.82, 2.75], [0.33, 0.77, 0.56], [9.2, 5.74, 5.56], [4.92, 9.13, 4.36], [9.52, 6.18, 0.35], [1.29, 8.46, 10.26], [7.82, 1.98, 9.63], [10.39, 7.01, 8.05], [3.42, 1.61, 4.73], [7.89, 0.86, 4.7], [2.43, 0.51, 8.96], [6.44, 1.57, 7.23], [6.89, 7.71, 0.76], [1.62, 10.35, 6.39], [6.85, 5.04, 10.17], [6.51, 4.83, 7.19], [2.21, 2.68, 2.11], [3.26, 10.41, 0.92], [7.87, 3.56, 3.84], [6.07, 3.61, 2.09], [2.6, 5.91, 3.48], [0.02, 1.75, 8.35], [8.29, 8.44, 4.25], [4.39, 3.81, 4.52], [6.7, 7.45, 5.79]], "Sr": [[3.93, 3.21, 8.32], [0.57, 2.9, 5.29], [1.36, 9.52, 3.43]]}}, "density": {"method": "The volume that VASP's r²SCAN+rVV10 gave after the learned potential's quench.", "known_error": "It was 4% from the measured density (root mean square) in 45 oxide glasses and dense films.", "g_per_cm3": 3.23}, "thermal_conductivity": {"method": "Calculated by the harmonic theory of Allen and Feldman, in r²SCAN+rVV10 without spin, by our plane-wave PAW DFT code. That relaxed the cell's atoms again at its volume, to 0.003 eV/Å, and found its force constants by perturbation theory, at 500 eV and Γ. They were interpolated to 4×4×4 wavevectors, with the long-ranged forces of the Born charges. A mode's diffusivity sums its couplings to the others by the heat flux, and we gave that sum's delta function a Gaussian's standard deviation of 1.7 meV, which is four spacings of the lower half of the modes. The modes have Bose–Einstein statistics, and the structure is frozen at every temperature. Anharmonicity, the long free paths of sound waves, any electrons' heat and a film's interfaces are left out.", "known_error": "It usually reads low, and it failed its check on films. For about 55 bulk oxide glasses at room temperature, it gave a median 0.8 of the measured value, and 0.65 to 1.1 for eight in ten. About a quarter of those were measured as diffusivities, which we multiplied by our own heat capacities. For 19 oxide and nitride films the median was 0.8 too, but that range was 0.5 to 1.6, and it predicted the changes between one laboratory's films no better than assuming none. In–Zn and In–Ga–Zn oxides read 0.45 to 0.75, and no oxide of Hf or Zr could be checked. Other temperatures are nearly unchecked, and the cold values can be much lower still, as Si₃N₄'s was at 100 K.", "at_300_k_w_per_m_k": 1.22, "along_x_y_and_z_at_300_k_w_per_m_k": [1.22, 1.21, 1.22], "by_temperature_w_per_m_k": {"100 K": 0.434, "150 K": 0.714, "200 K": 0.931, "250 K": 1.09, "300 K": 1.22, "400 K": 1.38, "500 K": 1.48, "600 K": 1.55}}, "dielectric_response": {"method": "Perturbation theory in r²SCAN+rVV10 by our DFT code, on a shifted 2×2×2 mesh, with the ions' part from the harmonic modes at Γ. One soft mode can dominate that part in a cell.", "known_error": "These weren't themselves checked against measurements. In 356 oxide cells both constants were a median 2% above those of a method in VASP, whose static constant erred by about 25% against measured oxides. That one was 1.6 to 1.8 times too high for five of nine films with much La or Zr, and only 0.4 to 0.6 of the four highest measured constants, those of Nb₂O₅, SrTa₂O₆, LaLuO₃ and a bismuth borate.", "electronic_dielectric_constant": 3.69, "static_dielectric_constant": 8.63, "mean_born_charges_e": {"N": -2.37, "O": -2.02, "Si": 3.31, "Sr": 2.56}}, "run_times": ["r²SCAN+rVV10 relaxation, perturbation theory with a field and Allen–Feldman sums in our DFT code (100 atoms): 238 s on 16 vCPUs (AMD EPYC)."]}